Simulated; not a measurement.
{"formula": "Hf5FeSb2", "space_group": "I4/mcm", "property": "Bader charges", "method": {"name": "r²SCAN, with Bader's analysis of the density", "program": "our DFT code", "known_error": "In our tests on over 100 crystals, our DFT code's and VASP's mean charges of an element differed by 0.01 e in the median, and by about 0.3 e at most, in perchlorates, where our DFT code's match a calculation with all the electrons."}, "notes": ["Sites are numbered by element in the order of the structure's list, and are given only where an element's atoms differ by 0.05 e or more.", "A Bader charge is not an oxidation state: in a salt it's usually smaller, and in an alloy it also counts how the atoms share the space.", "Our own script averages the atoms' charges, and gives any maximum of the density on a bond between two like atoms of a non-metal or metalloid to those atoms.", "Electrons between the atoms, as in an electride, count as an atom's unless the density has a maximum there.", "The values leave out spin–orbit coupling.", "The remaining notes are on the crystal's structure and ground state.", "r²SCAN puts the magnetic metals Cr, Fe and Co too low in energy beside many of their compounds, so one that has been made can seem unstable, most of all where that element is among its competing phases.", "r²SCAN can give a metal moments that are too large, or that the real one lacks, and can choose the wrong order."], "values": {"mean_charges_e": {"Hf": 1.01, "Fe": -1.66, "Sb": -1.71}, "charges_of_unlike_sites_e": {"Hf1": 0.74, "Hf2": 1.08}, "mean_basin_volumes_Å3": {"Hf": 17.2, "Fe": 19.6, "Sb": 29.2}}, "structure": {"cell": {"a": 10.916, "c": 5.505}, "sites": [["Hf", "4b", 0, 0.5, 0.25], ["Hf", "16k", 0.073, 0.2063, 0], ["Fe", "4a", 0, 0, 0.25], ["Sb", "8h", 0.164, 0.664, 0]], "relaxed_in": "r²SCAN", "starting_structure": "a calculated one from the Materials Project"}, "ground_state": {"method": "r²SCAN", "program": "our DFT code", "energy_above_hull_meV_per_atom": 18, "magnetic_order": "ferromagnetic"}, "run_times": {"this_property": ["Our DFT code, r²SCAN single point with Bader charges (16 atoms, 320 k-points, spin-polarised): 54 s on 16 vCPUs (AMD EPYC)."]}}